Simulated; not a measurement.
{"formula": "Sc2NbC2", "space_group": "C2/c", "property": "orbital make-up of the electronic states", "method": {"name": "r²SCAN, with Löwdin's projections of the states", "program": "our DFT code", "known_error": "In our tests on 61 crystals, our DFT code and VASP agreed within 0.05 eV on a centre and 1 point on a share nine times in ten, but another choice of orbitals often changes a share by 10 to 60% of itself, and typically moves a centre by 0.1 eV, or by 0.3 for an early metal's d and 0.7 for a metal's p."}, "notes": ["Our DFT code projects the states on free atoms' orbitals, made orthogonal by Löwdin's method, and our own script averages over energy, so counts and shares are approximate.", "A shell's centre is the mean energy of the middle 80% of its filled states, over all its element's atoms, and its marks are the means around their 10% and 90% points. Its count includes its share of the bonds, so a formally empty shell has one too.", "Energies are from the Fermi level, and states are counted down to −17 eV. A shell may have gaps between its marks, so its centre is a mean and needn't be a level. Weight in a distant band can pull a mark far out, and the centre too.", "Densities of states are of both spins, and are converged to about 5%, except beside narrow peaks and in dips. Those at the Fermi level are averaged over about 0.1 eV, so beside a steep edge they take in its tail.", "The rest of the states lies in shells that aren't named, such as most elements' outer s, or in no orbital, as between the atoms. Most metals' empty p shells aren't projected on, so their neighbours' counts and shares take in part of that weight.", "The d shell of Sc is wide enough to take in part of the neighbours' states, so its weight in the filled states and at the Fermi level can be too high."], "structure": {"cell": {"a": 5.598, "b": 9.801, "c": 5.625, "beta": 108.02}, "sites": [["Sc", "4e", 0, 0.0794, 0.25], ["Sc", "4e", 0, 0.7577, 0.25], ["Nb", "4e", 0, 0.4422, 0.25], ["C", "8f", 0.2338, 0.4203, 0.9968]], "relaxed_in": "r²SCAN", "starting_structure": "a calculated one from the Alexandria database"}, "values": {"filled_shells": {"Sc 3d": {"electrons_per_atom": 1.7, "centre_eV": -2.19, "lower_mark_eV": null, "upper_mark_eV": -0.3}, "Nb 4d": {"electrons_per_atom": 4.0, "centre_eV": null, "lower_mark_eV": null, "upper_mark_eV": -0.7}, "C 2p": {"electrons_per_atom": 3.4, "centre_eV": -3.02, "lower_mark_eV": -4.5, "upper_mark_eV": -1.7}}, "states_at_the_fermi_level_per_eV_per_atom": 0.35, "mean_states_per_eV_per_atom_in_ranges_from_the_fermi_level": {"−1.5 to 0 eV": 0.4, "−0.3 to 0 eV": 0.42, "0 to 0.3 eV": 0.41, "0 to 1.5 eV": 0.47}, "shares_at_the_fermi_level_percent": {"Sc 3d": 54, "Nb 4d": 26, "C 2p": 10, "the rest": 10}, "states_at_the_fermi_level_per_eV_per_atom_of_its_element": {"Sc 3d": 0.47, "Nb 4d": 0.46, "C 2p": 0.083}}, "ground_state": {"method": "r²SCAN", "program": "our DFT code", "energy_above_hull_meV_per_atom": 28, "magnetic_order": "none"}, "notes_on_the_results": {"notes": ["Part of Nb 4d lies far down, among the s bands, which pull its lower mark down to −8.1 eV, and can pull its centre too, which comes out at −3.12 eV, so neither is given as a value.", "Part of Sc 3d lies far down, among the s bands, which pull its lower mark down to −7.3 eV, so that isn't given as a value.", "Within 1.5 eV of the Fermi level the density of states, per eV and atom and averaged over about 0.1 eV, is highest (0.67) at −0.70 eV. Within 1.5 eV of the Fermi level it is lowest (0.086) at −1.45 eV.", "The remaining notes are on the crystal's structure and ground state.", "The crystal lies 28 meV per atom above another structure of this formula, one from our own calculations in space group P-3m1."]}, "run_times": {"this_property": ["Our DFT code, r²SCAN single point with density of states (10 atoms, 448 k-points, 2,352-point k-mesh for the density of states): 31 s on 16 vCPUs (AMD EPYC)."]}}